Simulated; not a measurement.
{"material": "amorphous SiO₂/largely crystalline HfO₂ with an oxide layer of 50% Al and 50% Ca, at 3.6×10¹⁴ cations/cm²", "family": "thinner and thicker dipole layers between amorphous silica and largely crystalline hafnia", "design": {"dopant": "Al", "codopant": "Ca", "share": 50, "cations": 4}, "added_cations_1e14_per_cm2": {"Al": 1.81, "Ca": 1.81}, "method": "Learned potentials made this structure. NEP89 quenched the two films, and PET-MAD relaxed them, and then, with every mass set to 25 u, melted the middle of the stack at 5000 K, held it at 3200 K for 4.5 ps, cooled it to 1400 K in 9 ps and then to 100 K, and relaxed it. r²SCAN at 500 eV (PAW, Γ point, dipole correction) then relaxed it for up to 12 steps, towards 0.12 eV/Å. Atoms tagged 0 stayed where the potentials put them, and those tagged 2 moved as one body. The undoped stacks' and crystalline oxides' values were calculated beforehand in the DFT code, with the same PAW files. A threshold shift is the vacuum step of a blank, which is the same stack with a layer of HfO₂, less this stack's. The blank's layer has as many cations as this one. What HSE06 adds to the blank is taken from a blank with eight. No cell was tested for whether bonds still join the silica to the hafnia.", "check_against_measurements": "At this dose the method failed its check. With La, Al and Y, mean shifts from the blank were 0.165 V off, where predicting no shift gives 0.166, though the three came out in the measured order. From the stack with no layer, which wasn't the check's zero, they were 0.05 V off. The measured values were interpolated or scaled from other doses, and the other elements and quantities are unchecked at this one. Measured with Al alone, in other stacks: +40 mV for each 10¹⁴/cm² (Suarez-Segovia et al., IEEE Electron Device Letters), and +0.12 V for 0.56 nm of its oxide (Zheng et al., IEEE Transactions on Electron Devices, 2022). No measured shift was compared for Ca.", "limits": "There is no silicon channel, gate metal or fixed charge, and the layer was put at the interface by hand. The potentials have no explicit long-range electrostatics. PET-MAD's energies favour large dipoles more than r²SCAN's do, so it probably exaggerates differences between layers. The slab's free faces can set its gap. The melt's height is fixed by an assumed volume for each oxide, which the added thickness mostly repeats.", "note": "This is one small glass. Its step scatters from glass to glass by 0.6 to 1.2 V, depending on the layer, so only the mean of many is a prediction. A state's shares are as the DFT code divides it among the atoms, and another division would give other shares.", "zero_of_the_shifts": "The blank only adds HfO₂ to HfO₂, which should shift nothing, yet its vacuum step lies 0.21 ± 0.05 V from that of the stack with no layer, for an unknown cause. So the zero of these shifts is unsure by about that much, and those from the blank were mostly more negative than the measured ones.", "threshold_shift_of_all_cells_V": {"mean": -0.305, "standard_error": 0.076, "cells": 128, "mean_from_the_stack_with_no_layer": -0.091}, "r2SCAN": {"vacuum_step_hafnia_less_silica_eV": -0.01, "slab_gap_eV": 4.216, "highest_filled_state_shares": {"O": 0.94, "Si": 0.0, "Hf": 0.04, "Ca": 0.01, "Al": 0.0}, "lowest_empty_state_shares": {"O": 0.71, "Si": 0.27, "Hf": 0.01, "Ca": 0.01, "Al": 0.0}, "threshold_shift_V": -1.262, "largest_force_left_eV_per_angstrom": 0.056, "dopants": {"Al": {"effective_coordination_number": 4.46, "oxygen_bond_angstrom": 1.798, "share_of_its_oxygens_on_Si": 0.33, "share_of_its_oxygens_on_Hf": 0.78}, "Ca": {"effective_coordination_number": 5.48, "oxygen_bond_angstrom": 2.362, "share_of_its_oxygens_on_Si": 0.38, "share_of_its_oxygens_on_Hf": 0.62}}, "Si_O_Si_bridges": 43, "oxygens_on_one_Si": 10, "O_O_bonds": 0}, "structure_from_the_learned_potentials": {"cell_angstrom": [10.5, 10.5, 28.0], "elements": "O Si O O O Si Si Si Si O O Si O O O O Si O O O O O O Si O Si O O O O O Si O O O O Si O O Si O O Si O Si Si O O O Si Si Si Si O Si Si O Si O O O Si Si O O O O O O O O O O Hf O O O Hf Hf Hf O O O Hf O O O O Hf Hf Hf Hf O Hf Hf O O O O O Hf Hf O O O Hf Hf Hf O O O O O O O Hf O O O O O O O Hf O O Hf Hf Hf O O Hf O O O O Hf O O O O O O Hf Ca Al O O O O Ca Al O", "tags": "100111011111110000011000110101110111101010111000010100011101000001110001222211122121211111112122112221212221222211121112211212122111221122112212111111111", "positions_angstrom": [[8.443, 2.174, 12.615], [4.524, 10.298, 6.083], [1.972, 4.996, 6.629], [3.317, 10.33, 10.184], [3.681, 4.415, 11.316], [7.295, 3.929, 15.063], [3.104, 3.962, 7.199], [0.475, 5.315, 11.313], [5.895, 9.211, 13.4], [0.716, 8.826, 10.464], [7.022, 6.807, 16.548], [10.393, 10.22, 11.073], [7.136, 9.254, 16.858], [7.551, 4.155, 11.108], [4.598, 0.019, 7.721], [3.506, 0.895, 5.42], [0.924, 6.164, 7.094], [7.426, 4.479, 6.476], [9.435, 8.549, 8.793], [10.01, 4.364, 12.182], [6.661, 0.159, 13.324], [1.912, 10.171, 7.025], [0.801, 6.593, 8.663], [9.848, 1.529, 6.427], [7.138, 2.337, 14.767], [7.642, 8.104, 15.746], [3.828, 8.836, 5.859], [7.993, 4.132, 16.533], [4.62, 3.964, 6.532], [1.941, 2.617, 14.853], [4.199, 6.96, 11.4], [10.472, 7.62, 9.624], [3.237, 8.404, 8.377], [7.966, 4.564, 13.735], [9.122, 8.095, 15.227], [1.221, 4.316, 10.26], [2.539, 1.121, 10.845], [7.57, 10.186, 7.676], [1.78, 6.082, 12.0], [2.565, 8.672, 6.903], [10.303, 9.958, 12.624], [9.697, 3.078, 6.834], [8.499, 3.787, 12.391], [6.28, 8.33, 12.054], [5.665, 7.538, 10.783], [2.15, 1.126, 6.303], [9.974, 0.565, 7.74], [9.91, 5.659, 6.71], [6.497, 2.114, 7.063], [2.785, 3.943, 10.052], [7.138, 0.727, 6.493], [7.852, 1.197, 13.834], [8.919, 4.444, 7.182], [8.658, 4.427, 8.8], [4.135, 9.626, 9.006], [7.245, 4.845, 9.679], [5.323, 8.739, 9.716], [3.385, 5.729, 12.2], [6.092, 4.233, 8.678], [0.954, 0.9, 10.701], [2.488, 2.455, 7.199], [8.942, 10.105, 8.558], [6.124, 3.7, 7.135], [1.508, 7.546, 6.42], [8.492, 1.073, 5.648], [6.616, 6.362, 10.111], [9.063, 0.043, 10.147], [10.006, 6.513, 10.737], [3.309, 4.565, 8.664], [6.03, 0.002, 5.547], [0.724, 1.404, 5.57], [2.997, 2.358, 9.96], [3.607, 2.757, 20.762], [5.357, 3.874, 21.044], [0.11, 5.284, 20.562], [5.35, 5.244, 22.512], [4.061, 6.832, 16.148], [7.353, 0.074, 18.485], [5.415, 8.074, 17.305], [7.11, 1.29, 22.153], [7.107, 0.034, 20.571], [1.386, 6.76, 18.595], [1.856, 10.494, 22.525], [5.344, 2.692, 17.032], [7.104, 8.008, 20.754], [0.712, 4.833, 16.573], [8.837, 1.418, 18.96], [8.981, 0.418, 14.638], [10.478, 9.526, 14.734], [3.48, 0.06, 18.439], [0.154, 5.202, 18.416], [2.753, 8.342, 15.304], [3.595, 5.284, 20.562], [7.244, 5.544, 18.292], [8.86, 3.872, 21.046], [8.854, 5.247, 22.513], [10.297, 2.379, 17.215], [4.273, 9.289, 13.668], [8.862, 10.495, 22.523], [5.357, 10.495, 22.526], [5.354, 9.125, 21.053], [1.678, 3.159, 16.743], [3.604, 0.033, 20.569], [5.451, 9.45, 18.889], [0.109, 2.757, 20.764], [3.6, 6.536, 22.147], [1.857, 3.875, 21.05], [0.168, 0.688, 18.431], [0.109, 0.035, 20.565], [0.103, 8.009, 20.757], [5.361, 2.437, 22.573], [1.849, 7.688, 22.577], [5.555, 6.718, 18.659], [1.628, 9.485, 18.913], [3.738, 5.621, 13.737], [3.608, 1.288, 22.153], [5.809, 4.124, 18.496], [8.96, 9.334, 18.951], [6.482, 8.315, 14.621], [1.86, 2.437, 22.58], [5.355, 7.685, 22.575], [10.302, 10.04, 16.891], [1.51, 8.231, 13.779], [7.102, 6.538, 22.142], [1.773, 3.985, 18.888], [7.1, 5.283, 20.558], [3.095, 1.171, 14.374], [8.855, 9.125, 21.049], [0.109, 1.286, 22.153], [7.146, 1.734, 17.294], [9.187, 6.666, 18.19], [0.11, 8.188, 17.986], [7.111, 2.758, 20.759], [8.85, 7.687, 22.574], [2.066, 1.387, 17.915], [1.932, 10.302, 15.123], [1.853, 9.125, 21.05], [3.602, 8.008, 20.763], [3.003, 1.073, 12.359], [4.514, 1.527, 15.635], [1.854, 5.245, 22.524], [8.858, 2.438, 22.58], [8.793, 4.122, 18.893], [0.103, 6.539, 22.147], [3.414, 5.644, 18.39], [8.618, 2.743, 17.681], [3.598, 4.103, 16.616], [1.113, 8.005, 16.267], [5.778, 4.404, 15.346], [4.788, 1.52, 18.461], [2.555, 8.716, 11.992], [4.238, 5.228, 15.368], [3.803, 9.295, 16.887]]}, "structure_after_r2SCAN": {"cell_angstrom": [10.5, 10.5, 28.0], "elements": "O Si O O O Si Si Si Si O O Si O O O O Si O O O O O O Si O Si O O O O O Si O O O O Si O O Si O O Si O Si Si O O O Si Si Si Si O Si Si O Si O O O Si Si O O O O O O O O O O Hf O O O Hf Hf Hf O O O Hf O O O O Hf Hf Hf Hf O Hf Hf O O O O O Hf Hf O O O Hf Hf Hf O O O O O O O Hf O O O O O O O Hf O O Hf Hf Hf O O Hf O O O O Hf O O O O O O Hf Ca Al O O O O Ca Al O", "tags": "100111011111110000011000110101110111101010111000010100011101000001110001222211122121211111112122112221212221222211121112211212122111221122112212111111111", "positions_angstrom": [[8.456, 2.195, 12.547], [4.524, 10.298, 6.083], [1.972, 4.996, 6.629], [3.322, 10.343, 10.166], [3.686, 4.442, 11.312], [7.304, 3.984, 14.986], [3.104, 3.962, 7.199], [0.484, 5.333, 11.284], [5.901, 9.262, 13.328], [0.726, 8.845, 10.436], [7.032, 6.879, 16.47], [10.417, 10.257, 11.029], [7.196, 9.324, 16.783], [7.544, 4.179, 11.09], [4.598, 0.019, 7.721], [3.506, 0.895, 5.42], [0.924, 6.164, 7.094], [7.426, 4.479, 6.476], [9.435, 8.549, 8.793], [10.031, 4.362, 12.133], [6.655, 0.213, 13.219], [1.912, 10.171, 7.025], [0.801, 6.593, 8.663], [9.848, 1.529, 6.427], [7.139, 2.393, 14.686], [7.662, 8.167, 15.666], [3.828, 8.836, 5.859], [7.986, 4.195, 16.454], [4.62, 3.964, 6.532], [1.95, 2.71, 14.752], [4.204, 6.996, 11.33], [10.479, 7.631, 9.622], [3.237, 8.404, 8.377], [8.007, 4.609, 13.674], [9.13, 8.128, 15.118], [1.231, 4.322, 10.239], [2.535, 1.143, 10.794], [7.57, 10.186, 7.676], [1.785, 6.124, 11.936], [2.565, 8.672, 6.903], [10.392, 10.033, 12.582], [9.697, 3.078, 6.834], [8.519, 3.806, 12.35], [6.31, 8.346, 12.009], [5.681, 7.561, 10.746], [2.15, 1.126, 6.303], [9.974, 0.565, 7.74], [9.91, 5.659, 6.71], [6.497, 2.114, 7.063], [2.796, 3.953, 10.053], [7.138, 0.727, 6.493], [7.842, 1.237, 13.764], [8.919, 4.444, 7.182], [8.658, 4.427, 8.8], [4.135, 9.626, 9.006], [7.247, 4.862, 9.667], [5.346, 8.759, 9.678], [3.388, 5.788, 12.148], [6.092, 4.233, 8.678], [0.96, 0.925, 10.577], [2.488, 2.455, 7.199], [8.942, 10.105, 8.558], [6.124, 3.7, 7.135], [1.508, 7.546, 6.42], [8.492, 1.073, 5.648], [6.632, 6.387, 10.065], [9.056, 0.049, 10.138], [10.0, 6.523, 10.72], [3.309, 4.565, 8.664], [6.03, 0.002, 5.547], [0.724, 1.404, 5.57], [3.037, 2.378, 9.932], [3.635, 2.888, 20.669], [5.385, 4.005, 20.95], [0.138, 5.415, 20.469], [5.378, 5.376, 22.419], [4.088, 6.913, 16.092], [7.388, 0.172, 18.397], [5.441, 8.194, 17.229], [7.138, 1.422, 22.06], [7.136, 0.165, 20.478], [1.406, 6.856, 18.511], [1.884, 10.626, 22.432], [5.349, 2.796, 16.957], [7.133, 8.139, 20.661], [0.727, 4.948, 16.466], [8.861, 1.522, 18.873], [8.959, 0.434, 14.555], [10.491, 9.572, 14.699], [3.49, 0.178, 18.348], [0.174, 5.299, 18.318], [2.752, 8.392, 15.27], [3.624, 5.416, 20.469], [7.258, 5.663, 18.231], [8.889, 4.004, 20.953], [8.882, 5.378, 22.42], [10.306, 2.496, 17.13], [4.285, 9.339, 13.57], [8.891, 10.626, 22.43], [5.386, 10.626, 22.433], [5.383, 9.256, 20.96], [1.684, 3.274, 16.644], [3.632, 0.164, 20.476], [5.475, 9.598, 18.782], [0.138, 2.889, 20.671], [3.629, 6.667, 22.054], [1.886, 4.006, 20.957], [0.187, 0.803, 18.336], [0.137, 0.166, 20.472], [0.132, 8.14, 20.664], [5.389, 2.569, 22.48], [1.878, 7.819, 22.484], [5.584, 6.864, 18.598], [1.659, 9.607, 18.825], [3.743, 5.728, 13.683], [3.637, 1.419, 22.06], [5.812, 4.258, 18.397], [9.002, 9.454, 18.868], [6.48, 8.398, 14.57], [1.888, 2.568, 22.487], [5.383, 7.816, 22.482], [10.307, 10.135, 16.81], [1.522, 8.248, 13.742], [7.13, 6.669, 22.049], [1.793, 4.091, 18.78], [7.128, 5.415, 20.465], [3.09, 1.249, 14.322], [8.884, 9.257, 20.956], [0.138, 1.418, 22.06], [7.144, 1.829, 17.232], [9.205, 6.775, 18.115], [0.127, 8.29, 17.958], [7.14, 2.89, 20.666], [8.879, 7.819, 22.481], [2.079, 1.487, 17.783], [1.946, 10.361, 15.041], [1.881, 9.257, 20.957], [3.631, 8.14, 20.67], [2.96, 1.112, 12.312], [4.525, 1.621, 15.553], [1.882, 5.377, 22.431], [8.887, 2.569, 22.487], [8.811, 4.228, 18.801], [0.131, 6.671, 22.054], [3.449, 5.744, 18.307], [8.622, 2.841, 17.61], [3.618, 4.199, 16.521], [1.106, 8.111, 16.218], [5.794, 4.49, 15.222], [4.749, 1.676, 18.382], [2.556, 8.795, 11.997], [4.27, 5.322, 15.298], [3.82, 9.394, 16.804]]}, "run_times": ["melt and quench of 2 cells with the learned potential PET-MAD, 64 runs (153 atoms): 3,004 to 7,152 s each on 4 vCPUs (AMD EPYC).", "r²SCAN relaxation, 128 runs (153 atoms): 80 to 699 s each on 16 vCPUs (AMD EPYC, Intel Xeon).", "HSE06 single point, 4 runs (153 atoms): 375 to 753 s each on 16 vCPUs (AMD EPYC, Intel Xeon)."]}